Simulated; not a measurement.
{"formula": "CaFe2O4", "space_group": "Cmcm", "property": "effective masses", "method": {"name": "r²SCAN+U without spin–orbit coupling or phonons, as the bare bands' conductivity masses, averaged over each edge's carriers at 300 K", "program": "The DFT code and BoltzTraP2 26.3.1"}, "notes": ["A carrier's mass is the harmonic mean over directions.", "The distance to the next band is the least at one k-point, among the states within 0.1 eV of the edge.", "The masses are averaged over magnetic domains.", "The moments are held in their order, which a real crystal may have lost at 300 K. Another order, even of nearly the same energy, can halve or double a heavy mass.", "These masses can depend strongly on the U, and with the same U two codes differed by a quarter in one of our tests. Real carriers in such a crystal may hop as small polarons, which are left out.", "The remaining notes are on the crystal's structure and ground state.", "In our tests on oxides, the gap in r²SCAN with a U missed measured ones by 0.5 eV on average, and was about as often too wide as too narrow.", "r²SCAN+U can choose the wrong magnetic order, or give one to a crystal that really has none."], "caution": "Some of these results are doubtful; see the notes after them.", "structure": {"cell": {"a": 3.035, "b": 9.882, "c": 10.001}, "sites": [["Ca", "4c", 0, 0.1116, 0.25], ["Fe", "8f", 0, 0.3653, 0.0719], ["O", "4a", 0, 0, 0], ["O", "4c", 0, 0.439, 0.25], ["O", "8f", 0, 0.2678, 0.6075]], "relaxed_in": "r²SCAN+U (U = 2.5 eV on Fe)", "starting_structure": "a calculated one from the Materials Project"}, "values": {"electron_mass_mₑ": 4.5, "electron_masses_by_direction_mₑ": {"along b": 3.0, "along a": 5.1, "along c": 7.2}, "electron_density_of_states_mass_mₑ": 4.2, "effective_density_of_conduction_states_at_300_K_per_cm3": 2.2e+20, "distance_to_the_next_conduction_band_of_its_spin_eV": 0.0, "hole_mass_mₑ": 2.6, "hole_masses_by_direction_mₑ": {"along c": 2.0, "along a": 2.1, "along b": 4.9}, "hole_density_of_states_mass_mₑ": 6.3, "effective_density_of_valence_states_at_300_K_per_cm3": 4e+20, "distance_to_the_next_valence_band_of_its_spin_eV": 0.0}, "ground_state": {"method": "r²SCAN+U", "program": "dft", "energy_above_hull_meV_per_atom": 21, "magnetic_order": "antiferromagnetic"}, "notes_on_the_results": {"notes": ["Two bands of one spin meet at the valence top, to within 5 meV.", "The magnetic cell is twice as large as the crystal's primitive cell. That folds the bands, so the next band can be the same one, brought from another wavevector.", "The remaining notes are on the crystal's structure and ground state.", "The crystal lies 21 meV per atom above another structure of this formula, one from the Materials Project in space group Pnma.", "In its magnetic order, a distortion shifts atoms by up to 0.02 Å, which is averaged out in the structure that is given."], "on_the_method": {"known_error": "We have no test on magnets or on bands as narrow as its electrons', whose masses depend strongly on the functional and the U, and whose real carriers often hop as small polarons."}}, "run_times": {"this_property": ["r²SCAN+U single point with band energies, 7 runs (28 atoms, 126 k-points, spin-polarised): from 20 s (bands at 1 k-point) to 2.2 min (bands at 320 k-points) on 16 vCPUs (AMD EPYC), summing to 9.3 min.", "BoltzTraP2, band interpolation and Boltzmann transport (28 atoms, 16 bands, 803 irreducible k-points): 42 s on 4 vCPUs (AMD EPYC).", "Together these used 2.5 vCPU-hours."]}}